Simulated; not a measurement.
{"layers_of": "acac", "formula": "C5H7O2", "series": "Only the coverage changes.", "abbreviations": {"acac": "acetylacetonate, C5H7O2"}, "face": "CoAl(110)", "about": "Part of a network of reactions for the thermal atomic layer deposition of CoAl on itself. The slab was cut from the crystal at rev-vdW-DF2's lattice (a = 2.839 Å), and is 6.2 Å thick, with its lowest 50% of atoms held and Al and Co outermost. It's the face that NiAl and RhAl have lowest in rev-vdW-DF2, and its surface energy is 5% above that of CoAl's own lowest, (210), at the middle of the film's range of chemical potentials. In rev-vdW-DF2's tests of this slab with Cl, CO and an adatom, a finer k-mesh than the energies' moved an energy of adsorption by up to 0.02 eV (0.8%), a wider cell (where the site was the same) by 0.006 eV (0.3%), and more held layers by 0.04 eV (1.9%), where the percentages are of those energies' mean size. The clean slab has no moment in rev-vdW-DF2, but r²SCAN+rVV10 has a magnetic state that is 41 meV an atom lower, which isn't used.", "method": "Plane-wave PAW DFT in our DFT code. rev-vdW-DF2 made the structures and vibrations, from starts that learned potentials proposed, and r²SCAN+rVV10, optB88-vdW and RPBE are single points on those structures. optB88-vdW is close kin to rev-vdW-DF2, so their agreement shows little. RPBE has no dispersion, so it binds large fragments too weakly, to the slab and to each other. A star marks what is adsorbed. Energies are electronic, with no zero-point energy unless they say so. PET-MAD ran with D3 dispersion. The slab is Al56Co56, with its lowest 56 atoms held, in a cell of 1.60 nm² by 27.5 Å, with a dipole correction. Its k-mesh is 2×2 shifted for structures and 2×2 shifted for energies, which are extrapolated from a Gaussian smearing of 0.2 eV. Each energy had a search for lower electronic states. rev-vdW-DF2's also tested for a magnet, and the other methods have spin only where it found one. Each layer is the lowest that was found with every copy whole and touching the slab, and with no atom of the slab over about 1.8 Å from its site. It has to repeat with the cell, so an order that doesn't fit is missed. Copies may not come within bonding distance, of about 1.25 single bonds, except by metal, Si or B atoms, or as bare P. Nothing here tests a layer against breaking up, or against a compound of the film. The cell holds only a few copies, and some counts can't pack evenly in it. So where the binding jumps, and by how much, depends on the cell as well as on the ligand. ", "known_errors": ["Against 9 binding energies of H, O and small molecules on Ru, Rh and Ir, derived from measurements, the mean absolute error was 0.33 eV (29% of the mean size) in rev-vdW-DF2, 0.49 (43%) in r²SCAN+rVV10, 0.33 (29%) in optB88-vdW and 0.29 (25%) in RPBE. In rev-vdW-DF2, all of them were too strong. RPBE's error is mostly that of NH₃ and two alkanes, which it binds too weakly or not at all. In rev-vdW-DF2, 7 differences between them of over 0.2 eV (0.61 on average) were 25% off, and 100% had the right sign. So rev-vdW-DF2 missed our pass mark (0.2 eV and 25%, with differences under 50% off and 85% right in sign). Trends between faces are barely tested. No measured case had a halogen, a precursor or a large ligand, or was on Mo or a compound.", "Against the 7 densest layers seen in vacuum on Ru and Rh, the mean absolute error was 0.10 of a layer (17% of the mean size) in rev-vdW-DF2, 0.14 (23%) in r²SCAN+rVV10, 0.10 (17%) in optB88-vdW and 0.08 (14%) in RPBE. Ours end where one more molecule binds by under 30 kT, partly at assumed temperatures, and Cl's and Br's were 56% and 31% too dense in rev-vdW-DF2, though slow sticking may limit the measured ones. Against 2 measured falls of binding with coverage on Ru, the mean absolute error was 0.18 eV (41% of the mean size) in rev-vdW-DF2, 0.15 (34%) in r²SCAN+rVV10, 0.18 (40%) in optB88-vdW and 0.07 (16%) in RPBE. So rev-vdW-DF2 met our pass mark (20% in the layers, and 0.2 eV and 50% in the falls). No measured case was of a large ligand, or on Mo or a compound.", "For 42 random fragments and faces, a search twice as long from another seed differed by 0.010 eV a copy on average over 216 counts (4% of their mean change with coverage), and 0.24 at worst, where no atom of the slab had moved by over 0.8 Å. Where one had, it was 0.037 eV a copy on average over 69 counts (11% of their mean change with coverage), and 0.23 at worst.", "In 54 random cases with no spin in the narrower cells, VASP's r²SCAN+rVV10 gave the changes in a copy's mean energy with coverage within 0.011 eV of this program's on average (2.4% of their mean size), and 0.05 eV at worst."], "search": "At each count the learned potential PET-MAD began 80 to 96 relaxations, of ordered and random arrangements and of changes to the lowest. Another learned potential also ranked the lowest, with short anneals. DFT relaxed up to 5 of each count, and a lower one may exist.", "reaction": "5 CH4(g) + 2 H2O(g) → acac* + 8.5 H2(g)", "how_to_read": "A further copy's energy is the mean for those added since the row before. Structures have z from the clean slab's highest atom, and leave out H. Distances between copies leave out H.", "clean_face_in_rev-vdW-DF2": {"sides_Å": [[13.91, 0.0], [-4.64, 11.47]], "repeats_of_its_smallest_cell": 14, "work_function_eV": 5.01, "highest_atoms_Å": "Al 6.95 9.83 -2.12; Al 9.27 6.56 -2.12; Al 11.59 3.28 -2.12; Al 4.64 8.19 -2.12; Al 6.95 4.92 -2.12; Al 9.27 1.64 -2.12; Al 0.00 9.83 -2.12; Al 2.32 6.56 -2.12; Al 4.64 3.28 -2.12; Al 2.32 11.47 -2.12; Al -2.32 8.19 -2.12; Al 0.00 4.92 -2.12; Al 2.32 1.64 -2.12; Al 9.27 11.47 -2.12; Co 6.95 7.38 -2.14; Co 9.27 4.10 -2.14; Co 11.59 0.82 -2.14; Co 4.64 5.74 -2.14; Co 6.95 2.46 -2.14; Co 4.64 10.65 -2.14; Co 0.00 7.37 -2.14; Co 2.32 4.10 -2.14; Co 4.64 0.82 -2.14; Co 2.32 9.01 -2.14; Co 11.59 5.74 -2.14; Co 0.00 2.46 -2.14; Co -2.32 10.65 -2.14; Co 9.27 9.01 -2.14; Al 8.11 8.19 0.00; Al 10.43 4.92 0.00; Al 12.75 1.64 0.00; Al 5.79 6.56 0.00; Al 8.11 3.28 0.00; Al 10.43 0.00 0.00; Al 1.16 8.19 0.00; Al 3.48 4.92 0.00; Al 5.79 1.64 0.00; Al 3.48 9.83 0.00; Al -1.16 6.56 0.00; Al 1.16 3.28 0.00; Al 3.48 0.00 0.00; Al -3.48 9.83 0.00; Co 5.79 9.01 -0.19; Co 8.11 5.74 -0.19; Co 10.43 2.46 -0.19; Co 3.48 7.37 -0.19; Co 5.79 4.10 -0.19; Co 8.11 0.82 -0.19; Co -1.16 9.01 -0.19; Co 1.16 5.74 -0.19; Co 3.48 2.46 -0.19; Co 1.16 10.65 -0.19; Co 10.43 7.38 -0.19; Co -1.16 4.10 -0.19; Co 1.16 0.82 -0.19; Co 8.11 10.65 -0.19"}, "layers": [{"copies": 1, "per_nm²": 0.6, "each_further_copy_eV": {"rev-vdW-DF2": 3.53, "r²SCAN+rVV10": 3.97, "optB88-vdW": 3.41, "RPBE": 6.17, "range": "2.76 eV, 65% of their mean size (0.56 eV without RPBE)", "signs": "agree"}, "in_rev-vdW-DF2": {"copies_by_their_bonds": {"C to 1 Co (×3); O to 2 Al; O to 2 Al and 1 Co": 1}, "bonds_to_the_slab_Å": {"C–Co": "2.00 to 2.10", "O–Al": "1.94 to 2.23", "O–Co": "1.99"}, "mean_bader_charge_e": -1.94, "work_function_eV": 4.45, "largest_move_of_a_slab_atom_Å": 0.29, "structure_Å": "C 1.09 0.20 2.89; C 1.55 1.12 1.79; O 0.58 1.98 1.30; C 2.92 1.67 1.84; C 3.32 3.05 1.79; C 4.35 3.53 2.79; O 2.35 4.05 1.48"}}, {"copies": 2, "per_nm²": 1.3, "each_further_copy_eV": {"rev-vdW-DF2": 3.41, "r²SCAN+rVV10": 3.68, "optB88-vdW": 3.3, "RPBE": 6.05, "range": "2.75 eV, 67% of their mean size (0.38 eV without RPBE)", "signs": "agree"}, "mean_of_all_copies_eV": {"rev-vdW-DF2": 3.47, "r²SCAN+rVV10": 3.83, "optB88-vdW": 3.36, "RPBE": 6.11}, "in_rev-vdW-DF2": {"copies_by_their_bonds": {"C to 1 Al and 1 Co; C to 1 Co (×2); O to 1 Al; O to 2 Al and 1 Co": 1, "C to 1 Co (×3); O to 1 Al; O to 2 Al and 1 Co": 1}, "bonds_to_the_slab_Å": {"C–Al": "2.44", "C–Co": "1.99 to 2.22", "O–Al": "1.84 to 2.38", "O–Co": "2.00"}, "to_the_nearest_other_copy_Å": "3.25", "mean_bader_charge_e": -1.85, "work_function_eV": 4.17, "largest_move_of_a_slab_atom_Å": 0.19, "structure_Å": "C -3.13 6.84 2.89; C -2.84 7.79 1.75; O -3.94 8.56 1.35; C -1.61 8.62 1.80; C -0.31 8.02 1.72; C 0.76 8.53 2.67; O -0.21 6.64 1.49; C 1.17 0.39 2.94; C 1.55 1.26 1.77; O 0.47 2.00 1.25; C 2.74 2.14 1.88; C 4.04 1.56 1.94; C 5.09 2.14 2.86; O 4.15 0.20 1.75"}}, {"copies": 3, "per_nm²": 1.9, "each_further_copy_eV": {"rev-vdW-DF2": 3.67, "r²SCAN+rVV10": 4.17, "optB88-vdW": 3.5, "RPBE": 6.54, "range": "3.04 eV, 68% of their mean size (0.67 eV without RPBE)", "signs": "agree"}, "mean_of_all_copies_eV": {"rev-vdW-DF2": 3.54, "r²SCAN+rVV10": 3.94, "optB88-vdW": 3.4, "RPBE": 6.26}, "in_rev-vdW-DF2": {"copies_by_their_bonds": {"C to 1 Co (×3); O to 1 Al; O to 2 Al and 1 Co": 2, "C to 1 Al and 1 Co; C to 1 Co (×2); O to 2 Al; O to 2 Al and 1 Co": 1}, "bonds_to_the_slab_Å": {"C–Al": "2.54", "C–Co": "1.96 to 2.17", "O–Al": "1.84 to 2.12", "O–Co": "2.00 to 2.04"}, "to_the_nearest_other_copy_Å": "3.18 to 3.27", "mean_bader_charge_e": -1.96, "work_function_eV": 3.85, "largest_move_of_a_slab_atom_Å": 0.26, "structure_Å": "C -3.46 6.89 2.88; C -3.13 7.78 1.72; O -4.24 8.55 1.23; C -1.96 8.70 1.80; C -0.63 8.18 1.85; C 0.35 8.86 2.78; O -0.45 6.81 1.72; C 1.21 0.49 2.97; C 1.57 1.31 1.76; O 0.48 2.05 1.24; C 2.76 2.20 1.84; C 4.07 1.63 1.88; C 5.11 2.21 2.81; O 4.18 0.26 1.71; C 2.79 6.17 2.83; C 3.75 6.72 1.80; O 4.73 5.73 1.46; C 4.13 8.10 1.86; C 5.48 8.70 1.78; C 5.94 9.61 2.88; O 6.47 7.85 1.27"}}, {"copies": 4, "per_nm²": 2.5, "each_further_copy_eV": {"rev-vdW-DF2": 4.08, "r²SCAN+rVV10": 4.41, "optB88-vdW": 3.69, "RPBE": 6.92, "range": "3.23 eV, 68% of their mean size (0.72 eV without RPBE)", "signs": "agree"}, "mean_of_all_copies_eV": {"rev-vdW-DF2": 3.67, "r²SCAN+rVV10": 4.06, "optB88-vdW": 3.48, "RPBE": 6.42}, "in_rev-vdW-DF2": {"copies_by_their_bonds": {"C to 1 Co; O to 2 Al and 1 Co (×2)": 2, "C to 1 Co (×3); O to 1 Al; O to 2 Al and 1 Co": 2}, "bonds_to_the_slab_Å": {"C–Co": "1.97 to 2.17", "O–Al": "1.85 to 2.27", "O–Co": "1.99 to 2.06"}, "to_the_nearest_other_copy_Å": "3.07 to 3.17", "mean_bader_charge_e": -1.85, "work_function_eV": 3.51, "largest_move_of_a_slab_atom_Å": 0.19, "structure_Å": "C 11.43 3.33 2.71; C 10.52 2.39 1.95; O 11.24 1.40 1.23; C 9.39 1.88 2.71; C 8.67 0.76 2.44; C 7.59 0.20 3.31; O 8.94 -0.01 1.34; C -3.37 6.98 2.93; C -3.05 7.85 1.74; O -4.15 8.59 1.26; C -1.86 8.74 1.81; C -0.54 8.17 1.84; C 0.47 8.80 2.77; O -0.41 6.79 1.71; C 1.09 0.48 2.96; C 1.46 1.29 1.75; O 0.37 2.04 1.22; C 2.62 2.23 1.85; C 3.95 1.72 1.92; C 4.94 2.40 2.84; O 4.12 0.35 1.80; C 6.80 9.87 2.67; C 5.90 8.91 1.92; O 6.66 7.93 1.21; C 4.83 8.34 2.74; C 4.14 7.20 2.50; C 3.15 6.56 3.41; O 4.35 6.49 1.33"}}, {"copies": 5, "per_nm²": 3.1, "each_further_copy_eV": {"rev-vdW-DF2": 4.88, "r²SCAN+rVV10": 5.14, "optB88-vdW": 4.75, "RPBE": 8.32, "range": "3.57 eV, 62% of their mean size (0.39 eV without RPBE)", "signs": "agree"}, "mean_of_all_copies_eV": {"rev-vdW-DF2": 3.91, "r²SCAN+rVV10": 4.28, "optB88-vdW": 3.73, "RPBE": 6.8}, "in_rev-vdW-DF2": {"copies_by_their_bonds": {"C to 1 Co; O to 2 Al and 1 Co (×2)": 2, "C to 1 Al and 1 Co (×2); C to 1 Co; O to 1 Al and 1 Co (×2)": 1, "C to 1 Al and 1 Co; C to 1 Co (×2); O to 1 Al and 1 Co (×2)": 1, "C to 1 Al and 1 Co; C to 1 Co; C to 2 Co; O to 2 Al (×2)": 1}, "bonds_to_the_slab_Å": {"C–Al": "2.26 to 2.55", "C–Co": "1.94 to 2.28", "O–Al": "1.89 to 2.22", "O–Co": "1.93 to 2.15"}, "to_the_nearest_other_copy_Å": "2.71 to 3.02", "mean_bader_charge_e": -1.91, "work_function_eV": 3.3, "moment_of_the_cell_μB": 1.47, "largest_move_of_a_slab_atom_Å": 0.26, "structure_Å": "C 2.42 10.61 2.89; C 2.22 9.70 1.71; O 0.92 9.41 1.41; C 3.14 8.48 1.64; C 2.65 7.12 1.78; C 3.10 6.31 2.96; O 1.31 6.89 1.46; C 9.52 1.95 3.16; C 10.38 2.85 2.35; O 9.74 3.50 1.30; C 11.69 3.09 2.61; C 12.60 4.01 1.94; C 13.76 4.40 2.82; O 11.99 5.08 1.28; C 5.92 9.55 3.29; C 6.53 9.61 1.91; O 7.03 8.42 1.51; C 7.22 10.88 1.56; C 8.66 11.15 1.70; C 9.33 10.63 2.96; O 9.02 12.50 1.46; C -4.37 6.48 2.65; C -3.46 7.40 1.86; O -4.18 8.40 1.18; C -2.35 7.92 2.66; C -1.73 9.11 2.49; C -0.92 9.77 3.57; O -1.94 9.86 1.35; C 2.97 1.84 2.87; C 3.91 2.03 1.71; O 4.65 0.81 1.43; C 4.68 3.28 1.69; C 6.13 3.48 1.71; C 6.67 4.23 2.91; O 6.94 2.31 1.43"}}, {"copies": 6, "per_nm²": 3.8, "mean_of_all_copies_eV": {"rev-vdW-DF2": 4.3, "r²SCAN+rVV10": 4.81, "optB88-vdW": 4.0, "RPBE": 6.98}, "in_rev-vdW-DF2": {"copies_by_their_bonds": {"O to 1 Al; O to 1 Al and 1 Co": 1, "C to 1 Al and 1 Co; C to 1 Co; C to 2 Co; O to 2 Al (×2)": 1, "C to 1 Co (×3); O to 1 Al; O to 2 Al and 1 Co": 1, "C to 1 Al and 1 Co; C to 1 Co (×2); O to 2 Al (×2)": 1, "O to 1 Al; O to 1 Co": 1, "O to 1 Al (×2)": 1}, "bonds_to_the_slab_Å": {"C–Al": "2.46 to 2.48", "C–Co": "1.95 to 2.34", "O–Al": "1.82 to 2.12", "O–Co": "1.92 to 2.04"}, "to_the_nearest_other_copy_Å": "2.73 to 3.14", "mean_bader_charge_e": -1.59, "work_function_eV": 2.9, "moment_of_the_cell_μB": 2.07, "largest_move_of_a_slab_atom_Å": 1.52, "structure_Å": "C 4.44 3.18 3.39; C 3.96 1.83 2.99; O 3.71 1.60 1.74; C 3.77 0.83 3.96; C 3.25 -0.43 3.67; C 2.96 -1.38 4.81; O 3.03 -0.86 2.47; C 7.72 5.16 2.86; C 8.60 5.32 1.64; O 9.33 4.09 1.37; C 9.42 6.54 1.61; C 10.88 6.66 1.61; C 11.52 7.36 2.77; O 11.63 5.44 1.31; C 3.27 13.06 2.86; C 3.08 12.11 1.71; O 4.22 11.42 1.26; C 1.84 11.31 1.76; C 1.79 9.85 1.71; C 1.11 9.21 2.91; O 2.99 9.19 1.41; C 0.63 5.25 2.81; C 1.62 5.32 1.68; O 2.28 4.07 1.41; C 2.54 6.45 1.74; C 3.99 6.52 1.69; C 4.68 7.21 2.84; O 4.71 5.33 1.28; C 0.85 2.22 3.98; C 0.62 1.06 3.04; O 0.98 1.23 1.83; C 0.03 -0.08 3.63; C -0.12 -1.37 3.14; C -0.74 -2.42 4.05; O 0.25 -1.81 1.99; C 9.90 -1.50 5.39; C 10.41 -0.63 4.27; O 10.49 -1.20 3.12; C 10.72 0.71 4.50; C 11.04 1.61 3.47; C 11.25 3.06 3.74; O 11.09 1.25 2.23"}}, {"copies": 7, "per_nm²": 4.4, "mean_of_all_copies_eV": {"rev-vdW-DF2": 4.6, "r²SCAN+rVV10": 5.07, "optB88-vdW": 4.27, "RPBE": 7.43}, "in_rev-vdW-DF2": {"copies_by_their_bonds": {"O to 1 Al; O to 1 Al and 2 Co": 7}, "bonds_to_the_slab_Å": {"O–Al": "1.91", "O–Co": "2.12 to 2.14"}, "to_the_nearest_other_copy_Å": "2.79 to 2.80", "mean_bader_charge_e": -1.19, "work_function_eV": 2.57, "largest_move_of_a_slab_atom_Å": 0.25, "structure_Å": "C 3.24 5.29 4.45; C 3.73 4.57 3.22; O 3.39 5.07 2.08; C 4.54 3.44 3.43; C 5.16 2.57 2.55; C 6.00 1.44 3.01; O 5.05 2.68 1.22; C -1.42 11.85 4.45; C -0.92 11.13 3.22; O -1.25 11.63 2.08; C -0.11 10.00 3.43; C 0.51 9.13 2.54; C 1.37 8.01 3.01; O 0.41 9.23 1.22; C -1.40 6.93 4.45; C -0.91 6.21 3.22; O -1.24 6.71 2.08; C -0.09 5.08 3.43; C 0.53 4.22 2.54; C 1.37 3.09 3.00; O 0.41 4.32 1.22; C 12.50 2.01 4.45; C 13.00 1.29 3.22; O 12.66 1.80 2.08; C 13.80 0.16 3.43; C 14.42 -0.70 2.54; C 15.27 -1.83 3.00; O 14.32 -0.60 1.22; C 7.87 8.56 4.45; C 8.36 7.85 3.22; O 8.03 8.35 2.08; C 9.18 6.72 3.43; C 9.80 5.85 2.54; C 10.64 4.73 3.00; O 9.69 5.96 1.22; C 7.86 3.66 4.45; C 8.36 2.94 3.22; O 8.02 3.44 2.07; C 9.17 1.82 3.43; C 9.79 0.94 2.55; C 10.64 -0.18 3.01; O 9.68 1.04 1.22; C 3.23 10.20 4.45; C 3.73 9.48 3.22; O 3.40 9.98 2.08; C 4.54 8.35 3.43; C 5.16 7.49 2.54; C 6.01 6.36 2.99; O 5.05 7.59 1.21"}}], "denser_layers": "With 8 copies DFT's relaxations left no such layer: a copy broke up (2 starts). So the last row is where the search ended, and a real layer may saturate before or after it.", "lower_structures": ["In rev-vdW-DF2, with 4 in the cell, a start in which a copy broke up ended 0.93 eV a cell lower, so that layer is at best metastable."], "whether_the_methods_agree_on_further_copies": {"margin_eV": 0.05, "on_each_member's_sign": {"agree": 5, "disagree": 0}, "on_each_pair's_order": {"agree": 10, "disagree": 0}}, "doubts": ["Some of these results are doubtful; see the notes after them."], "notes_on_the_results": {"doubts": ["The layer of 1 had the program's warning on its electronic state: unconfirmed nonmagnetic state.", "The layer of 3 had the program's warning on its electronic state: unconfirmed nonmagnetic state.", "The layer of 5 has a moment, but r²SCAN+rVV10 would make the whole slab a magnet. So that method ran without spin, and its energy includes rev-vdW-DF2's change with spin, of -0.02 eV.", "The layer of 5 has a moment in RPBE that differs from rev-vdW-DF2's by over 2 μB, so that energy may include the slab's own magnetism.", "The layer of 6 has a moment, but r²SCAN+rVV10 would make the whole slab a magnet. So that method ran without spin, and its energy includes rev-vdW-DF2's change with spin, of -0.03 eV.", "With 6 in the cell, atoms of the slab move by up to 1.5 Å, which the listed structures don't show. So those energies include a lifting of atoms or a rebuilding of the face, which wasn't searched for itself. They can lie several eV a cell above the lowest, so no further copy's energy is listed between such a row and the next."]}, "run_times": ["a search for a fragment's layers with the learned potential PET-MAD (238 atoms): 9,666 s on 16 vCPUs (AMD EPYC).", "anneals by molecular dynamics, and relaxations with a learned potential, and not DFT, 8 runs (126 to 224 atoms): 118 to 153 s each on one shared H100.", "relaxations with a learned potential, and not DFT, 8 runs (126 to 224 atoms): 2 to 5 s each on one shared H100.", "rev-vdW-DF2 relaxation of a slab in our DFT code, 33 runs (112 to 224 atoms): 90 to 1,092 s each on 16 vCPUs (AMD EPYC, Intel Xeon).", "rev-vdW-DF2 single point on a slab in our DFT code, with a search for lower electronic states, 11 runs (112 to 210 atoms): 52 to 2,975 s each on 16 vCPUs (AMD EPYC).", "r²SCAN+rVV10 single point on a slab in our DFT code, with a search for lower electronic states, 8 runs (112 to 210 atoms): 224 to 336 s each on 16 vCPUs (AMD EPYC).", "optB88-vdW single point on a slab in our DFT code, with a search for lower electronic states, 8 runs (112 to 210 atoms): 51 to 2,067 s each on 16 vCPUs (AMD EPYC).", "RPBE single point on a slab in our DFT code, with a search for lower electronic states, 8 runs (112 to 210 atoms): 44 to 2,387 s each on 16 vCPUs (AMD EPYC)."]}